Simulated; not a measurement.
{"formula": "Pt2HfIn", "space_group": "P6_3/mmc", "property": "electric field gradients and quadrupole couplings", "method": {"name": "r²SCAN", "program": "dft", "known_error": "These runs use's own PAW data, which differ from the ground state's."}, "notes": ["The gradients are for atoms at rest. Vzz is the tensor's principal value of largest size. A coupling is the size of eQVzz/h, for the isotope's tabulated quadrupole moment Q (Stone, IAEA, INDC(NDS)-0833, 2021).", "Spin–orbit coupling is left out, which can move the gradients at and beside Pt, Hf and In. In our tests it moved some heavy elements' by next to nothing, and Bi's in Bi₂Se₃ by over half.", "We haven't compared a gradient at Pt with measurement, so the known error doesn't cover it."], "caution": "Some of these results are doubtful; see the notes after them.", "values": {"sites": {"Pt": {"Vzz_1e21_V_per_m2": -16.5, "asymmetry": 0.0, "Vzz_axis": "along c (along its bonds to Hf and Pt)"}, "Hf": {"Vzz_1e21_V_per_m2": -20.9, "asymmetry": 0.0, "isotope": "177Hf", "quadrupole_coupling_size_MHz": 1704, "highest_NQR_line_MHz": 365}, "In": {"Vzz_1e21_V_per_m2": 21.8, "asymmetry": 0.0, "isotope": "115In", "quadrupole_coupling_size_MHz": 406, "highest_NQR_line_MHz": 67.7}}}, "structure": {"cell": {"a": 4.465, "c": 8.577}, "sites": [["Pt", "4f", "1/3", "2/3", 0.5907], ["Hf", "2c", "1/3", "2/3", 0.25], ["In", "2a", 0, 0, 0]], "relaxed_in": "r²SCAN", "starting_structure": "a calculated one from the Alexandria database"}, "ground_state": {"method": "r²SCAN", "program": "dft", "energy_above_hull_meV_per_atom": 50, "magnetic_order": "none"}, "notes_on_the_results": {"notes": ["By Löwdin's projections in the DFT code, Pt's d orbitals hold 8.99 electrons, and dxy + dx²−y² − (dxz + dyz)/2 − dz² is −0.02, with z along the axis of Vzz. These counts move charge from anions to cations, so they compare only between sites with like neighbours, and to about 0.03 electron. A positive imbalance makes Vzz more positive, but uneven p orbitals, which aren't counted, often outweigh it.", "The gradient at Pt is what is left of large parts that cancel.", "At Hf and In, a coarser mesh of k-points may change the gradient by up to a quarter, or by 0.04 × 10²¹ V/m² where it is small."]}, "run_times": {"this_property": ["r²SCAN single point with electric field gradients (8 atoms, 3,240 k-points): 2.2 min on 4 vCPUs (Intel Xeon).", "r²SCAN single point with electric field gradients on a coarser k-mesh as a check (8 atoms, 1,568 k-points): 28 s on 4 vCPUs (Intel Xeon).", "r²SCAN single point (8 atoms, 726 k-points): 22 s on 4 vCPUs (AMD EPYC).", "Together these used 12 vCPU-minutes."]}}